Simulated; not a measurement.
{"formula": "CuZn2AlTe4", "space_group": "I-42m", "property": "point defect", "of": {"defect": "Li on Zn's site"}, "method": {"name": "HSE06 supercell at one k-point, with the atoms held where r²SCAN+rVV10 left them after a search in PBEsol, and corrected for its size", "program": "VASP 6.6.1, with our DFT code for the band gap and the permittivities, and pydefect 0.10.1 for the correction", "known_error": "Only two deep acceptors' levels were checked, which were 0.06 and 0.13 eV deeper than measured."}, "notes": ["Charges from +1 to −1 were calculated, in a supercell of 48 atoms whose images lie 11.3 Å apart. There, at one mean-value k-point, away from Γ, VASP relaxed six defect structures with PBEsol, and then, with r²SCAN+rVV10, the best at each charge that the defect held. A relaxation stops, often at its first step in the second functional, once it is predicted to gain under 4 meV more in the first or 8 meV in the second, and that gain is counted. One that runs out of steps may have up to 50 meV left. The size correction (after Kumagai and Oba) uses a static permittivity of 10.2 to 10.3 by axis.", "Only the nearest neighbours are listed, so longer bonds may be left out.", "A shallow level's depth isn't the hybrid's own, since the model takes its mass and permittivity from the study in r²SCAN.", "The remaining notes are on the crystal's structure and ground state.", "r²SCAN+rVV10 puts Cu's and Ag's filled d levels too high, so such a compound's gap is typically 0.6 to 1.1 eV too narrow, and can close.", "With spin–orbit coupling a gap in r²SCAN+rVV10 is usually too narrow, so it needn't be nearer the real one than the gap without."], "caution": "Some of these results are doubtful; see the notes after them.", "values": {"host_band_gap_eV": 2.26, "stable_charges": [0, -1], "transition_levels": [{"charges": "0/-1", "above_valence_band_eV": 0.05, "below_conduction_band_eV": 2.2, "kind": "shallow acceptor"}]}, "structure": {"cell": {"a": 6.049, "c": 12.053}, "sites": [["Cu", "2a", 0, 0, 0], ["Zn", "4d", 0, 0.5, 0.25], ["Al", "2b", 0, 0, 0.5], ["Te", "8i", 0.2457, 0.2457, 0.1226]], "relaxed_in": "r²SCAN+rVV10", "starting_structure": "a calculated one from the Alexandria database"}, "ground_state": {"method": "r²SCAN+rVV10", "program": "our DFT code", "energy_above_hull_meV_per_atom": 0, "magnetic_order": "none"}, "notes_on_the_results": {"notes": ["VASP then ran HSE06 on two of the defect's structures and on the perfect cell, with the atoms held. Those are the states that were stable in r²SCAN or might become so, and the hybrid hasn't tested any other charge. The valence-band top is the perfect cell's highest level, moved by r²SCAN's step from its k-point to the true top, and the gap of 2.3 eV is HSE06's by our DFT code. These values leave out spin–orbit coupling, which narrows the ground state's gap by 0.18 eV.", "As the Fermi level rises through the gap, the defect's charge goes from 0 to −1. (0/−1) is shallow: no deeper state of its hole was found, and a hydrogen-like model with a calculated band mass of 0.42 free-electron masses binds it by roughly 0.054 eV. No positive state was found to be stable in the gap.", "Counting from the valence-band top, the study from r²SCAN+rVV10's energies, in the same gap, has (0/−1) shallow, about 0.054 eV from the valence-band top by a hydrogen-like model.", "At a charge of −1, it has 4 Te at 2.65 Å, where Zn had 4 Te at 2.63 Å.", "In HSE06 some of the charge is in a band at a charge of 0, so that state is left out.", "These further numbers aren't settled. A state at a charge of 0 isn't counted, since some of the charge is in a band. If it is counted, then by HSE06's own states, at 0 and −1, (0/−1) lies 0.13 eV above the valence-band top. The energy of so spread a hole depends on the cell. At its one k-point, the perfect crystal's highest filled level lies 0.16 eV below the valence-band top, and the hole gains up to 0.10 eV by exchange with itself."]}, "run_times": {"this_property": ["Our DFT code, r²SCAN single point, 2 runs (8 atoms): 7 s (75 k-points) and 10 s (200 k-points) on 4 vCPUs (AMD EPYC).", "Our DFT code, r²SCAN single point with band energies, 3 runs (8 atoms, 75 k-points): from 7 s (bands at 13 k-points) to 11 s (bands at 49 k-points) on 4 vCPUs (AMD EPYC), summing to 27 s.", "Our DFT code, HSE06 single point with band energies (8 atoms, 75 k-points, bands at 4 k-points): 73 s on 16 vCPUs (AMD EPYC).", "Our DFT code, r²SCAN DFPT Γ-point phonons, permittivity and Born charges with their ground state (8 atoms, 75 k-points, 7×7×7 k-mesh for the density and further k-points of its own for the field's response): 34 s on 16 vCPUs (AMD EPYC).", "pydefect, finite-size charge corrections, 6 runs: 2 to 3 s each on 4 vCPUs (AMD EPYC), summing to 15 s.", "Its runs, timed or not, include those on the perfect crystal, and the semilocal search for the defect's structures."]}}